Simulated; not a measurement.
{"formula": "Cd8Te7Se", "space_group": "F-43m", "property": "a calculation that gave no result", "of": {"calculation": "a search for hops in a learned potential", "settings": {"ion": "Se", "by": "vacancy"}}, "method": {"name": "a search for hops in a learned potential, for the crystal as relaxed in r²SCAN+rVV10", "program": "UPET 0.3.1, and the DFT code"}, "notes": ["The remaining notes are on the crystal's structure and ground state.", "Without spin–orbit coupling, a narrow gap in r²SCAN+rVV10 of a compound of Sb, Te, Hg or Tl can be too wide as well as too narrow.", "With spin–orbit coupling a gap in r²SCAN+rVV10 is usually too narrow, so it needn't be nearer the real one than the gap without."], "caution": "The crystal's structure or ground state is in some doubt; see the notes after the results.", "structure": {"cell": {"a": 12.931}, "sites": [["Cd", "16e", 0.1254, 0.1254, 0.1254], ["Cd", "16e", 0.6201, 0.6201, 0.6201], ["Te", "4a", 0, 0, 0], ["Te", "24g", 0.5011, 0.25, 0.25], ["Se", "4b", 0.5, 0.5, 0.5]], "relaxed_in": "r²SCAN+rVV10", "starting_structure": "an ordered model of a disordered alloy, made by putting other elements into a structure from the Materials Project or the Crystallography Open Database and relaxing it with the learned potential PET-OMat"}, "ground_state": {"method": "r²SCAN+rVV10", "program": "dft", "energy_above_hull_meV_per_atom": 7, "magnetic_order": "none"}, "notes_on_the_results": {"notes": ["No barrier is given for Se by vacancies, since the search in the learned potential failed to reach the saddle of a hop that may decide the barrier, and a second search, in PET-OMat, gave no sound path either. So DFT had no sound path to calculate. The search ran in the learned potential PET-MAD, in a supercell of 64 atoms that repeats every 12.9 Å, with the crystal's lattice held. The potential has no notion of charge. Halfway along, and roughly relaxed by the potential in the smaller cell, one hop whose saddle wasn't reached lies at 3.57 eV (though its saddle is probably over 4.16). The search broke down there, so that is no result. Its band had its highest image at 4.16 eV when given up, which is no result either. The search was then repeated with PET-OMat as the potential. Halfway along, and roughly relaxed by the potential in the smaller cell, one hop whose saddle wasn't reached lies at 3.09 eV. The search broke down there, so that is no result. Its band had its highest image at 3.71 eV when given up, which is no result either. Every barrier, place, length and energy here, but the perfect crystal's, comes from structures that the learned potential relaxed and DFT didn't. Fixed settings of the search for hops, unless a run says otherwise: BFGS relaxes the defect's forms to 0.015 eV/Å or for 150 steps, whichever comes first. A band starts with 5 to 9 images between its ends, and has springs of 1 eV/Å² and the improved tangent. FIRE moves it to 0.3 eV/Å or for 25 steps, and then, with its top image climbing and looser limits for the others, to 0.04 eV/Å or for 80 steps. A band that passes a resting place is split there. A top image that hasn't settled is then moved on its own, by BFGS. A hop is given up if its ends relax to other places, if over 0.12 eV/Å is left on its top image, or if an atom jumps over 2.2 Å between images. In a larger cell BFGS relaxes each form and saddle to 0.01 eV/Å or for 110 steps, with a saddle kept from moving along its band. Any band still running 120 minutes into the search is stopped, and so is any relaxation at 180 minutes. Within one search, any second potential only recalculates the energies, with no atom moved, and its figures aren't given here.", "The remaining notes are on the crystal's structure and ground state.", "The ground state's band edges weren't searched for again with spin–orbit coupling, so its gap with that may be too wide."]}, "run_times": {"this_calculation": ["The learned potential PET-MAD, relaxations and nudged elastic bands for a vacancy's hops (63 atoms, minima and saddles relaxed again with 255 atoms): 13 min on 16 vCPUs (AMD EPYC).", "The learned potential PET-OMat, relaxations and nudged elastic bands for a vacancy's hops (63 atoms, minima and saddles relaxed again with 255 atoms): 5.5 min on 16 vCPUs (AMD EPYC).", "Together these used 4.8 vCPU-hours."]}}